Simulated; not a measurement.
{"formula": "C6H5Cl3KNO5Ru", "space_group": "P-1", "property": "relaxed structure and formation energy", "method": {"name": "r²SCAN+rVV10", "program": "dft", "known_error": "On molecular and organic crystals with hydrogen in our tests, none with a Hubbard U, it put 14 formation energies 0.1 eV per atom below their measured enthalpies, and made volumes 5% too small, on average. Its competing phases and elements may have used one too. Put on one zero, their energies agreed within 0.13 meV per atom in nine of ten, but about one magnetic run in fifty ended in another state."}, "notes": ["The hull is built from a list of measured and predicted phases of these elements, in the same method. Most of those were relaxed by a learned potential and then loosely by DFT, which in a few left the potential's cell as it was.", "In our tests the cohesive energies of 22 transition metals missed by 0.4 eV per atom on average, and a compound carries its elements' errors in proportion.", "The formation energy leaves out zero-point energy, which matters with so much hydrogen.", "An organic compound can lie far above the hull and still keep, since its bonds change only over high barriers.", "The groups are judged by their atoms' distances, and leave out bonds to metals.", "A label such as C1 counts that element's sites, in the structure's order.", "Our list of phases has no other structure of this formula, so none was compared.", "The gap in r²SCAN+rVV10 is typically 20 to 30% too narrow, by our tests."], "values": {"formation_energy_eV_per_atom": -0.677, "energy_above_hull_meV_per_atom": 276, "cohesive_energy_eV_per_atom": 4.7, "band_gap_eV": 2.26, "gap_is_direct": false, "least_direct_gap_eV": 2.28, "density_g_per_cm3": 2.26, "volume_Å3_per_atom": 13.92, "magnetic_order": "none", "covalent_groups_of_non_metals_per_formula_unit": {"C6H5O4": 1, "NO": 1}, "dimensions_of_bonding": 2, "is_polar": false, "nearest_neighbours_Å": {"O–H": 0.98, "C–H": 1.08, "O–N": 1.15, "C–O": 1.28, "Ru–N": 1.72, "H–Cl": 2.12, "Ru–Cl": 2.36, "K–O": 2.67}, "neighbours": {"K": "3 O (1 at 2.67, 1 at 2.77 and 1 at 2.83 Å) and 5 Cl at 3.06 to 3.55 Å [1 more Cl at 3.69 Å]", "Ru": "1 N at 1.72 Å, 2 O at 2.02 and 2.06 Å and 3 Cl (1 at 2.36, 1 at 2.38 and 1 at 2.39 Å) [RuNO₂Cl₃ octahedron, uneven bonds, angles 81 to 98°]", "C1, C3 and C5": "1 O at 1.28 to 1.34 Å and 2 C at 1.36 to 1.50 Å", "C2": "1 H at 1.08 Å and 2 C at 1.36 and 1.41 Å (C–C–C 119°)", "C4": "1 H at 1.08 Å, 1 O at 1.35 Å and 1 C at 1.36 Å (O–C–C 121°)", "C6": "2 H at 1.09 and 1.10 Å (108° apart), 1 O at 1.41 Å and 1 C at 1.50 Å (O–C–C 112°)", "O1": "1 C at 1.33 Å, 1 Ru at 2.02 Å (C–O–Ru 111°) and 2 K at 2.77 and 2.83 Å", "O2": "1 H at 0.98 Å, 1 C at 1.41 Å and 1 K at 2.67 Å", "O3": "2 C at 1.34 and 1.35 Å (121° apart)", "O4": "1 C at 1.28 Å and 1 Ru at 2.06 Å (C–O–Ru 112°)", "O5": "1 N at 1.15 Å", "N": "1 O at 1.15 Å and 1 Ru at 1.72 Å (O–N–Ru 173°)", "H1, H3, H4 and H5": "1 C at 1.08 to 1.10 Å", "H2": "1 O at 0.98 Å, facing 1 Cl at 2.12 Å (O–H···Cl 174°)", "Cl1": "1 H at 2.12 Å (bonded to another atom), 1 Ru at 2.39 Å and 1 K at 3.06 Å", "Cl2": "1 Ru at 2.36 Å and 2 K at 3.15 and 3.16 Å", "Cl3": "1 Ru at 2.38 Å and 2 K at 3.20 and 3.55 Å"}, "shortest_distances_of_other_pairs_Å": {"K–C": 3.63, "K–K": 3.89, "K–Ru": 3.89}, "lowest_mixture_of_other_formulas": [{"formula": "CO2", "space_group": "Pa-3", "share_of_atoms": 0.311, "formation_energy_eV_per_atom": -1.384, "structure_is_from": "the Materials Project"}, {"formula": "NH4Cl", "space_group": "P-43m", "share_of_atoms": 0.273, "formation_energy_eV_per_atom": -0.706, "structure_is_from": "the Materials Project"}, {"formula": "C", "share_of_atoms": 0.169}, {"formula": "K3Ru2Cl9", "space_group": "P6_3/mmc", "share_of_atoms": 0.094, "formation_energy_eV_per_atom": -1.495, "structure_is_by_analogy": true}, {"formula": "(H3O)Cl·3H2O", "space_group": "P2_1", "share_of_atoms": 0.071, "formation_energy_eV_per_atom": -1.045, "structure_is_by_analogy": true}, {"formula": "KCl", "space_group": "Fm-3m", "share_of_atoms": 0.051, "formation_energy_eV_per_atom": -2.288, "structure_is_from": "the Materials Project"}, {"formula": "Ru", "share_of_atoms": 0.032}], "energy_above_that_mixture_meV_per_atom": 276}, "measured": ["Measured at 200 K: a = 6.702 Å, b = 9.666 Å, c = 10.794 Å, α = 71.88°, β = 84.93° and γ = 73.88° (Zangl et al., Dalton Transactions, 2009; COD 7000455). The relaxed volume is 4.1% smaller. In the measured cell, the relaxed fractional coordinates put every atom within 0.25 Å of its measured place.", "Measured: volume 14.51 Å³/atom (200 K, diffraction)."], "structure": {"cell": {"a": 6.54, "b": 9.567, "c": 10.748, "alpha": 71.52, "beta": 85.38, "gamma": 73.79}, "sites": [["K", "2i", 0.2029, 0.1098, 0.0125], ["Ru", "2i", 0.3242, 0.6721, 0.1906], ["C", "2i", 0.0063, 0.8575, 0.3026], ["C", "2i", 0.0162, 0.2933, 0.4693], ["C", "2i", 0.0781, 0.7172, 0.4066], ["C", "2i", 0.1365, 0.0224, 0.6695], ["C", "2i", 0.1622, 0.1685, 0.4512], ["C", "2i", 0.2753, 0.1604, 0.3256], ["O", "2i", 0.0833, 0.861, 0.1838], ["O", "2i", 0.1335, 0.2177, 0.2174], ["O", "2i", 0.2178, 0.0357, 0.5481], ["O", "2i", 0.2216, 0.6081, 0.3811], ["O", "2i", 0.3368, 0.6042, 0.7592], ["N", "2i", 0.4709, 0.4925, 0.7869], ["H", "2i", 0.0247, 0.6009, 0.6111], ["H", "2i", 0.109, 0.3287, 0.1841], ["H", "2i", 0.1964, 0.9099, 0.7384], ["H", "2i", 0.3555, 0.0408, 0.3356], ["H", "2i", 0.3976, 0.2228, 0.3092], ["Cl", "2i", 0.069, 0.568, 0.1293], ["Cl", "2i", 0.3841, 0.7886, 0.9666], ["Cl", "2i", 0.4625, 0.1969, 0.7464]], "relaxed_in": "r²SCAN+rVV10", "before_relaxation": {"source": "a measured one from the Crystallography Open Database", "space_group": "P-1", "cell": {"a": 6.702, "b": 9.666, "c": 10.794, "alpha": 71.88, "beta": 84.93, "gamma": 73.88}, "sites": [["K", "2i", 0.1991, 0.1138, 0.0134], ["Ru", "2i", 0.3216, 0.6798, 0.1861], ["C", "2i", 0.0068, 0.8569, 0.3007], ["C", "2i", 0.0107, 0.2921, 0.4722], ["C", "2i", 0.0811, 0.7195, 0.4024], ["C", "2i", 0.1359, 0.0286, 0.6698], ["C", "2i", 0.1556, 0.1723, 0.4528], ["C", "2i", 0.2679, 0.1654, 0.3261], ["O", "2i", 0.0837, 0.863, 0.1813], ["O", "2i", 0.1303, 0.2228, 0.22], ["O", "2i", 0.2171, 0.0416, 0.548], ["O", "2i", 0.2241, 0.6128, 0.3766], ["O", "2i", 0.3383, 0.5869, 0.7789], ["N", "2i", 0.4736, 0.4801, 0.7978], ["H", "2i", 0.027, 0.617, 0.594], ["H", "2i", 0.123, 0.306, 0.191], ["H", "2i", 0.192, 0.933, 0.725], ["H", "2i", 0.337, 0.067, 0.323], ["H", "2i", 0.38, 0.224, 0.312], ["Cl", "2i", 0.081, 0.5712, 0.1269], ["Cl", "2i", 0.3838, 0.7938, 0.9651], ["Cl", "2i", 0.4711, 0.1916, 0.7512]]}}, "notes_on_the_results": {"notes": ["DFT reaches this structure both by itself and after a learned potential has taken the relaxation's first steps. No distortion of lower symmetry was looked for, except any that an order of spins or orbitals brings, so the crystal may be unstable against one.", "The strongest bonds, judged by their lengths, form layers, and the shortest contact between those is H–Cl at 2.12 Å. Between atoms other than H it is O–Cl at 3.09 Å.", "The formation energy is relative to bcc K, hcp Ru, graphite, O₂ molecules, N₂ molecules, H₂ molecules and Cl₂ molecules.", "The relaxed crystal is itself among the listed phases, and the Materials Project or the COD lists a sample in its space group.", "No moments survive from a start with parallel spins.", "The band gap is indirect, from the zone-boundary point k = (0.5, 0, 0) to the zone-boundary point k = (0, 0.5, 0.5). The least direct gap lies at the zone-boundary point k = (0.5, 0, 0). Here k is in the reciprocal axes of the conventional cell."]}, "run_times": {"relaxation_and_ground_state": ["The learned potential PET-MAD, first guess at the structure, which DFT may not use (44 atoms): 41 s on 4 vCPUs (AMD EPYC).", "r²SCAN+rVV10 single point, 2 runs (44 atoms, spin-polarised): 24 s (18 k-points) and 24 s (24 k-points) on 16 vCPUs (AMD EPYC).", "r²SCAN+rVV10 relaxation, 3 runs (44 atoms): from 29 s (12 k-points, 11 steps) to 53 s (18 k-points, 16 steps) on 16 vCPUs (AMD EPYC), summing to 1.9 min.", "r²SCAN+rVV10 single point with band energies, 2 runs (44 atoms, 24 k-points): 16 s (bands at 14 k-points) and 23 s (bands at 54 k-points) on 16 vCPUs (AMD EPYC).", "Together these used 56 vCPU-minutes."]}}